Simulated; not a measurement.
{"formula": "Cs3TmBi2S6", "space_group": "C2/m", "property": "electric field gradients and quadrupole couplings", "method": {"name": "r²SCAN+rVV10", "program": "our DFT code", "known_error": "In our tests on 74 crystals, 83 quadrupole couplings of various elements lay typically 10% from the measured ones, and within 25% four times in five, though small ones can be far off."}, "notes": ["The gradients are for atoms at rest. Vzz is the tensor's principal value of largest size. A coupling is the size of eQVzz/h, for the isotope's tabulated quadrupole moment Q (Stone, IAEA, INDC(NDS)-0833, 2021, and for Bi arXiv:2503.19488). A site's number counts its element's sites in the structure's order. The gradients are calculated with harder PAW data than usual, which can change the gradients at elements other than Bi by about a tenth.", "Spin–orbit coupling is left out, which can move the gradients at and beside Bi. In our tests it moved some heavy elements' by next to nothing, and Bi's in Bi₂Se₃ by over half.", "Any hyperfine field from the 4f moments of Tm is left out.", "The remaining notes are on the crystal's structure and ground state.", "Tm is calculated as trivalent, with its 4f electrons held in the core, so their moment and levels are left out. Its PAW file is pslibrary's, regenerated with an added f projector that was set by agreement with VASP.", "Tm's empty 4f level may really lie below the conduction band, and narrow the gap.", "Without spin–orbit coupling, the gap in r²SCAN+rVV10 of a compound of Pb, Bi or Po can be far wider than the real one, as it is in PbTe and Bi₂Te₃.", "With spin–orbit coupling a gap in r²SCAN+rVV10 is usually too narrow, so it needn't be nearer the real one than the gap without.", "The ground state's values with spin–orbit coupling are our DFT code's without it, plus the changes that VASP finds in r²SCAN, since our DFT code can't add it with our PAW files that hold 4f electrons in the core."], "caution": "The crystal's structure or ground state is in some doubt; see the notes after the results.", "structure": {"cell": {"a": 7.125, "b": 12.336, "c": 8.35, "beta": 106.53}, "sites": [["Cs", "2a", 0, 0, 0], ["Cs", "4g", 0, 0.3297, 0], ["Tm", "2d", 0, 0.5, 0.5], ["Bi", "4h", 0, 0.1664, 0.5], ["S", "4i", 0.2414, 0, 0.688], ["S", "8j", 0.2229, 0.3393, 0.6864]], "relaxed_in": "r²SCAN+rVV10", "starting_structure": "a calculated one from the Alexandria database"}, "values": {"sites": {"Cs1": {"Vzz_1e21_V_per_m2": -16.7, "asymmetry": 0.06, "isotope": "133Cs", "quadrupole_coupling_size_MHz": 1.38, "highest_NQR_line_MHz": 0.296}, "Cs2": {"Vzz_1e21_V_per_m2": -16.6, "asymmetry": 0.03, "isotope": "133Cs", "quadrupole_coupling_size_MHz": 1.38, "highest_NQR_line_MHz": 0.295}, "Tm": {"Vzz_1e21_V_per_m2": null}, "Bi": {"Vzz_1e21_V_per_m2": -1.0, "asymmetry": 0.21, "Vzz_axis": "at 52° to its shortest bond (to S)", "isotope": "209Bi", "quadrupole_coupling_size_MHz": 10.2, "highest_NQR_line_MHz": 1.69}, "S1": {"Vzz_1e21_V_per_m2": -5.45, "asymmetry": 0.1, "isotope": "33S", "quadrupole_coupling_size_MHz": 9.15, "highest_NQR_line_MHz": 4.58}, "S2": {"Vzz_1e21_V_per_m2": -5.49, "asymmetry": 0.14, "isotope": "33S", "quadrupole_coupling_size_MHz": 9.22, "highest_NQR_line_MHz": 4.62}}}, "ground_state": {"method": "r²SCAN+rVV10", "program": "our DFT code", "energy_above_hull_meV_per_atom": 0, "magnetic_order_without_4f_moments": "none"}, "notes_on_the_results": {"notes": ["In 10²¹ V/m², Vzz comes out as +5.37 (asymmetry 0.12) at Tm. That isn't given as a value, since the 4f electrons are frozen as a round shell, which leaves out their own gradient.", "By Löwdin's projections, Bi's p orbital along the axis of Vzz holds 0.70 electrons, and the two across it 0.70 each on average. These counts move charge from anions to cations, so they compare only between sites with like neighbours, and to about 0.03 electron. In our tests an imbalance of under 0.2 electron followed the gradient poorly.", "The remaining notes are on the crystal's structure and ground state.", "The ground state's band edges weren't searched for again with spin–orbit coupling, so its gap with that may be too wide."]}, "run_times": {"this_property": ["Our DFT code, r²SCAN+rVV10 single point with electric field gradients (12 atoms, 108 k-points, 800 eV cutoff): 89 s on 16 vCPUs (Intel Xeon).", "Our DFT code, r²SCAN+rVV10 single point (12 atoms, 108 k-points): 16 s on 16 vCPUs (Intel Xeon).", "Together these used 28 vCPU-minutes."]}}